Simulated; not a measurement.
{"formula": "SrPd(PO4)2", "space_group": "C2/c", "property": "band gap", "method": {"name": "HSE06, without phonons or spin–orbit coupling, but for the values that name the coupling", "program": "dft", "known_error": "We have no test on such crystals, and in our tests on nine compounds of Pd, Pt or Ir without moments, none an oxide, fluoride or chloride, HSE06 missed the measured gap by 0.3 eV on average, either way."}, "notes": ["If this gap lies between the filled and the empty d levels of Pd, excitations within that shell can absorb light far below it.", "Coordinates of k are in the reciprocal axes of the conventional cell."], "values": {"band_gap_eV": 2.6, "gap_type": "indirect", "valence_top_at": "Γ", "conduction_bottom_at": "zone-boundary point k = (0.5, 0.5, −0.5)", "least_direct_gap_eV": 2.91, "least_direct_gap_at": "Γ", "band_gap_with_spin_orbit_eV": 2.6}, "structure": {"cell": {"a": 16.363, "b": 5.175, "c": 7.976, "beta": 115.53}, "sites": [["Sr", "4e", 0, 0.685, 0.25], ["Pd", "4c", 0.25, 0.25, 0], ["P", "8f", 0.1473, 0.2401, 0.2645], ["O", "8f", 0.0548, 0.2784, 0.1062], ["O", "8f", 0.1429, 0.022, 0.8601], ["O", "8f", 0.1603, 0.4607, 0.4089], ["O", "8f", 0.2305, 0.2344, 0.2252]], "relaxed_in": "r²SCAN", "starting_structure": "a guess, made by putting other elements into another crystal's structure, and relaxing or resizing it with learned potentials"}, "ground_state": {"method": "r²SCAN", "program": "dft", "energy_above_hull_meV_per_atom": 4, "band_gap_eV": 1.3, "magnetic_order": "none"}, "notes_on_the_results": {"notes": ["Spin–orbit coupling doesn't change the gap in r²SCAN on this structure, and so is taken not to change HSE06's."]}, "run_times": {"this_property": ["HSE06 single point with band energies (24 atoms, 48 k-points, bands at 3 k-points): 49 s on 16 vCPUs (AMD EPYC).", "r²SCAN+SOC single point with band energies (24 atoms, 36 k-points, with a search for the band edges over many further k-points): 20 s on 16 vCPUs (AMD EPYC).", "Together these used 18 vCPU-minutes.", "Of these, the runs added for a study of the band edges with spin–orbit coupling (methods run: r²SCAN+SOC) used 5.3 vCPU-minutes.", "A calculation may also rest on runs that weren't added for it."]}}